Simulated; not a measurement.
{"formula": "Rb3Y3TiSe8", "space_group": "R-3m", "property": "spin–orbit splittings at the band edges", "method": {"name": "r²SCAN with spin–orbit coupling", "program": "dft", "known_error": "In our tests on 11 semiconductors with no atom heavier than tellurium, r²SCAN's split-off energies were typically 5% under the measured ones (in Carrier and Wei, arXiv:cond-mat/0403409), while its gaps are usually too narrow, and its spin splittings have had only one test against measurement (Sakano et al., arXiv:1205.3005)."}, "notes": ["The bands, and so the gap, were made self-consistent with spin–orbit coupling, with no atom moved.", "The crystal has an inversion, which with time reversal keeps every level twofold, so no band's spins are split.", "The remaining notes are on the crystal's structure and ground state.", "The gap in r²SCAN+rVV10 is typically 20 to 30% too narrow, by our tests."], "caution": "Some of these results are doubtful; see the notes after them.", "values": {"r²SCAN_gap_without_the_coupling_eV": 1.13, "r²SCAN_gap_with_the_coupling_eV": 0.99, "valence_top_at": "Γ", "conduction_bottom_at": "Γ", "valence_spin_splitting_meV": 0, "valence_spin_splitting_coefficient_α_eV_Å": 0, "conduction_spin_splitting_meV": 0, "conduction_spin_splitting_coefficient_α_eV_Å": 0}, "structure": {"cell": {"a": 8.122, "c": 24.168}, "sites": [["Rb", "9d", 0.5, 0, 0.5], ["Y", "9e", 0.5, 0, 0], ["Ti", "3a", 0, 0, 0], ["Se", "6c", 0, 0, 0.2671], ["Se", "18h", 0.1539, 0.8461, 0.0619]], "relaxed_in": "r²SCAN+rVV10", "starting_structure": "a calculated one from the Alexandria database"}, "ground_state": {"method": "r²SCAN+rVV10", "program": "dft", "energy_above_hull_meV_per_atom": 45, "magnetic_order": "none"}, "notes_on_the_results": {"notes": ["Without the coupling, the valence edge at Γ has three levels within 476 meV. With it, the second pair of levels there lies 203 meV lower than the first, and the third 694 meV lower. The closest fit to one threefold level has a split-off energy of 398 meV. That doesn't count as a value, since levels so far apart may be unrelated, and fit by chance.", "Without the coupling, the conduction edge at Γ has three levels within 84 meV. With it, the second pair of levels there lies 76 meV higher than the first, and the third 97 meV higher. The closest fit to one threefold level has a split-off energy of 29 meV. That doesn't count as a value, since unrelated levels can fit so small an energy by chance."]}, "run_times": {"this_property": ["r²SCAN single point, 2 runs (15 atoms): 10 s (25 k-points) and 20 s (108 k-points) on 4 vCPUs (Intel Xeon).", "r²SCAN single point with band energies (15 atoms, 25 k-points, bands at 35 k-points): 10 s on 16 vCPUs (Intel Xeon).", "r²SCAN single point with band energies (15 atoms, 25 k-points, bands at 3 k-points): 30 s on 4 vCPUs (Intel Xeon).", "r²SCAN+SOC single point with band energies (15 atoms, 25 k-points, with a search for the band edges over many further k-points): 40 s on 16 vCPUs (Intel Xeon).", "Together these used 17 vCPU-minutes."]}}